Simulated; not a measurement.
{"formula": "Zr2GaC", "space_group": "R-3m", "property": "surface energy and work function", "of": {"face": "(1 0 -1 1)", "terminations": ["Ga, with Zr at 0.65 Å beneath it as cut", "Zr, with C at 0.78 Å beneath it as cut"]}, "method": {"name": "r²SCAN on a slab", "program": "dft", "known_error": "In our r²SCAN tests, work functions were 0.2 eV too low on average and up to 0.7 (37 faces of 16 crystals), and five elements' mean surface energies within 21% of measurement; compounds' are untested."}, "notes": ["The surface stress is rough: in our test on one face of a metal, it went from 0.8 to 1.9 N/m with the mesh and the thickness.", "The cut breaks 25.4 Zr–Zr (3.19 to 3.33 Å), 12.7 Zr–Ga (2.95 Å), 8.5 Ga–Ga (3.33 Å) and 8.5 Zr–C (2.31 Å) bonds per nm², for the two new faces together.", "The slab's two sides differ, so its energy and stress are their means, and any pair of numbers is in the order of the terminations.", "The slab is bare and stoichiometric. A learned potential (PET-OMat) chose its cut and starting positions, from which r²SCAN relaxed it, with its middle held. A reconstruction may have been missed, and no other thickness was tried."], "caution": "The crystal's structure or ground state is in some doubt; see the notes after the results.", "structure": {"cell": {"a": 3.332, "c": 21.037}, "sites": [["Zr", "6c", 0, 0, 0.2271], ["Ga", "3a", 0, 0, 0], ["C", "3b", 0, 0, 0.5]], "relaxed_in": "r²SCAN", "starting_structure": "a calculated one from the Alexandria database", "slab": {"atoms": 24, "thickness_A": 17.2, "surface_cell": {"a": 3.33, "b": 7.27, "gamma": 103.2}}}, "values": {"mean_surface_energy_J_per_m2": 2.12, "work_function_eV": [3.54, 2.97], "mean_tensile_surface_stress_averaged_over_directions_N_per_m": 0.7, "outer_atoms_move_out_from_slab_middle_A": [{"Ga": -0.59}, {"Zr": -0.21}]}, "ground_state": {"method": "r²SCAN", "program": "dft", "energy_above_hull_meV_per_atom": 49, "magnetic_order": "none"}, "notes_on_the_results": {"notes": ["Another cut of this face gives 2.06 J/m².", "The remaining notes are on the crystal's structure and ground state.", "Another structure of this formula, one built by analogy in space group P6_3/mmc, lies 11 meV per atom below the crystal."]}, "run_times": {"this_property": ["The learned potential PET-OMat, first guess at the structure, which DFT may not use (4 atoms): 8 s on 4 vCPUs (Intel Xeon).", "The learned potential PET-OMat, screening and relaxations of candidate slabs, 3 runs (at most 112 atoms): from 42 s (1 face) to 2.8 min (13 faces) on 16 vCPUs (AMD EPYC), summing to 4.5 min.", "r²SCAN relaxation in a fixed cell, 3 runs (cell with vacuum): from 31 s (24 atoms, 55 k-points, 5 steps) to 69 s (48 atoms, 33 k-points, 7 steps) on 16 vCPUs (AMD EPYC), summing to 2.8 min.", "r²SCAN relaxation in a fixed cell (8 atoms, 121 k-points, cell with vacuum, 4 steps): 14 s on 4 vCPUs (AMD EPYC).", "r²SCAN single point, 4 runs: from 14 s (24 atoms, 119 k-points, cell with vacuum) to 79 s (48 atoms, 68 k-points, cell with vacuum) on 16 vCPUs (AMD EPYC), summing to 3.2 min.", "r²SCAN single point, 4 runs: from 19 s (8 atoms, 289 k-points, cell with vacuum) to 55 s (4 atoms, 3,128 k-points) on 4 vCPUs (AMD EPYC), summing to 2.6 min.", "Together these used 3.0 vCPU-hours.", "These runs were for 4 cuts of its faces together."]}}